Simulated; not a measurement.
{"formula": "K2TiSnCl8", "space_group": "P2/m", "property": "Mössbauer parameters", "of": {"nucleus": "119Sn"}, "method": {"name": "r²SCAN+rVV10", "program": "dft", "known_error": "In our tests its isomer shifts missed 27 measured ones by 0.12 mm/s on average, and its splittings were typically a quarter off, and too large for tin(II)."}, "notes": ["The parameters are for atoms at rest. Velocities are for the γ ray of 23.87 keV. The splitting has the sign of eQVzz, for the excited level's tabulated quadrupole moment Q of −132 mb (Stone, IAEA, INDC(NDS)-0833, 2021).", "The isomer shift is against CaSnO₃ or SnO₂, from the density at the nucleus by a straight line that is fitted to the measured shifts of 27 sites. How well it ranks similar crystals hasn't been tested.", "Spin–orbit coupling is left out, which can move the gradients at and beside Sn. In our tests it moved some heavy elements' by next to nothing, and Bi's in Bi₂Se₃ by over half."], "caution": "The crystal's structure or ground state is in some doubt; see the notes after the results.", "values": {"sites": {"Sn": {"isomer_shift_mm_per_s": 4.03, "quadrupole_splitting_mm_per_s": 1.29, "Vzz_1e21_V_per_m2": -15.0, "asymmetry": 0.47, "Vzz_axis": "towards a neighbouring Cl"}}}, "structure": {"cell": {"a": 5.913, "b": 8.126, "c": 7.225, "beta": 88.82}, "sites": [["K", "2i", 0, 0.2398, 0], ["Ti", "1g", 0.5, 0, 0.5], ["Sn", "1h", 0.5, 0.5, 0.5], ["Cl", "2m", 0.3048, 0, 0.2226], ["Cl", "2n", 0.2579, 0.5, 0.193], ["Cl", "4o", 0.2599, 0.2101, 0.6186]], "relaxed_in": "r²SCAN+rVV10", "starting_structure": "a calculated one from the Alexandria database"}, "ground_state": {"method": "r²SCAN+rVV10", "program": "dft", "energy_above_hull_meV_per_atom": 104, "magnetic_order": "none"}, "notes_on_the_results": {"notes": ["By Löwdin's projections, Sn's valence shell holds 1.89 s and 1.31 p electrons, of which the p orbital along the axis of Vzz holds 0.50 electrons, and the two across it 0.40 each on average. These counts move charge from anions to cations, so they compare only between sites with like neighbours, and to about 0.03 electron. In our tests an imbalance of under 0.2 electron followed the gradient poorly. In a few test crystals an s electron was worth about +3.6 mm/s of shift, and a p electron −0.4.", "The remaining notes are on the crystal's structure and ground state.", "At its size, the gap in r²SCAN+rVV10 is typically 20 to 40% too narrow, by our tests, and can be under half the real one."]}, "run_times": {"this_property": ["r²SCAN+rVV10 single point with electric field gradients (12 atoms, 120 k-points): 12 s on 16 vCPUs (Intel Xeon).", "r²SCAN+rVV10 single point (12 atoms, 120 k-points): 13 s on 16 vCPUs (Intel Xeon).", "Together these used 6.7 vCPU-minutes."]}}